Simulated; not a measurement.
{"material": "anatase TiO₂ with 1 Ca for Ti and 1 O vacancy in 12 formula units, in the lowest arrangement found, stress-free", "wanted": "its permittivity, soft modes and gap, as a capacitor's dielectric", "series": ["anatase TiO₂ with 1 M for Ti and 1 O vacancy in 12 formula units, in the lowest arrangement found, stress-free: M changes", "anatase TiO₂ with n times 1 Ca for Ti and 1 O vacancy, in the lowest arrangement found, stress-free: the share changes"], "method": "Plane-wave PAW DFT in VASP 6.6.1 (a patched build, r10), at 0 K and without spin, in a neutral periodic cell, Ti₁₁CaO₂₃. It has a cutoff of 600 eV, mostly the GW potentials, a correction for Pulay stress, and 16 k-points, moved a quarter of a step off Γ. The learned potential PET-MAD relaxed all 16 distinct arrangements of the added and missing atoms. It then searched for distortions from 190 shaken starts, and PBEsol relaxed its lowest minimum. The arrangements had two searches, of which the second and longer favoured symmetric ones, and replaced the first only if PBEsol put it 3 meV per formula unit lower. Each functional relaxed the atoms and the lattice itself, and went on downhill wherever a vibration at Γ was unstable, alone or with a strain, whose stiffness was taken from the learned potential. So only distortions with this cell's period were tried. Force constants are by central differences: along all 102 directions in PBEsol, and along the soft and polar ones (20 in r²SCAN+rVV10 and 23 in the LDA) in the others, with PBEsol's between the rest. Optical permittivities and Born charges are by perturbation theory, which VASP doesn't have for meta-GGAs. So each permittivity that is labelled r²SCAN+rVV10 has that functional's structure and forces, but PBEsol's optical part and Born charges on that structure. For fields of 1 MV/cm, the atoms are relaxed at fixed strain under the field's forces on their zero-field Born charges, with the symmetry that the field leaves. Gaps are on a finer mesh through Γ. A hybrid's is for the r²SCAN+rVV10 structure, as PBEsol's gap there plus the hybrid's change from it on a coarse mesh. The dielectric-dependent hybrid is PBE0 with its share of exact exchange set to 1 over PBEsol's mean optical permittivity there.", "definitions": "Permittivities are relative and at fixed strain, for one domain with classical ions at 0 K, and have no part from moving walls, hopping defects or carriers. a, b and c are the conventional axes of the ideal anatase structure, as this cell deforms them. Where it shears them, values along a, b and c are along the three perpendicular directions that lie nearest to them. A mean is a third of the trace. A numerical range is for every force constant being 0.1 eV/Å² stiffer or softer, and a permittivity is given as over a value where a direction that carries a dipole is too flat to resolve. The permittivity between two fields is the change in electric displacement over the change in field, each applied to the relaxed cell. An axis's soft mode is the lowest transverse vibration that gives at least a tenth of the ions' permittivity along it, or else the one that gives most. Where several give about a tenth, a slight change in the forces can change which that is. A negative frequency is an imaginary one. A polar distortion is one that allows a polarisation which the ions on their ideal sites wouldn't, and may be only a dopant's off-centring. Shifts are from the nearest ideal sites, less the anions' mean shift. Their polarisation has no part from the electrons, and includes that of the atoms that move around a dopant or vacancy, which isn't ferroelectricity. Space groups hold within 0.012 Å, and coordinations are Hoppe's effective ones. A cell's framework is the bonds of the cations on Ti's sites, up to 1.3 times each one's mean length. The cell counts as its phase while it keeps most of the ideal framework's bonds, gains few others, and keeps roughly its shape, so it may be tilted, distorted, or rebuilt around a dopant.", "known_errors": ["Against measurements, where the first method is judged by marks that were set beforehand. In these checks alone, a cell with any polar distortion counts as having a 1/ε of 0, since none of the measured crystals is ferroelectric.", "1/ε of rutile, anatase, SnO₂ and GeO₂ at room temperature, in r²SCAN+rVV10, PBEsol and the LDA: 7 values are off by a mean 27%, 31% and 21%, or with signs −23%, −31% and −19% (mark 20%). That misses.", "1/ε of rutile, titanates and BaZrO₃ under 50 K, in r²SCAN+rVV10, PBEsol and the LDA: 6 values are off by a mean 32%, 49% and 31%, or with signs −27%, −49% and −2.7% (mark 20%). That misses.", "1/ε between undoped oxides or their axes, in r²SCAN+rVV10, PBEsol and the LDA: 20 changes are off by 23%, 24% and 26% of their mean size (mark 50%); the sign is right in 20, 20 and 20 of 20 (mark 80%). That passes. Scored again afterwards, with each polar cell's own permittivity: 20 changes are off by 24%, 26% and 26% of their mean size; the sign is right in 20, 19 and 20 of 20.", "1/ε with doping or alloying, in rutile, perovskites and MgO, where Al in rutile has only a sign, in r²SCAN+rVV10, PBEsol and the LDA: 7 changes are off by 132%, 122% and 136% of their mean size (mark 50%); the sign is right in 8, 5 and 7 of 10 (mark 80%). That misses. Scored again afterwards, with each polar cell's own permittivity: 7 changes are off by 62%, 72% and 63% of their mean size; the sign is right in 8, 6 and 7 of 10.", "SrTiO₃'s permittivity between ±1 MV/cm at room temperature, from a fit that is probably extrapolated, and which of two directions in rutile a field lowers more, in r²SCAN+rVV10, PBEsol and the LDA: 1 value is off by 39%, 54% and 17%, or with signs 39%, 54% and 17% (mark 30%); the sign is right in 1, 1 and 1 of 1 (mark 100%). That misses.", "Undoped oxides' soft modes at room temperature, in r²SCAN+rVV10, PBEsol and the LDA: 11 values are off by a mean 17%, 27% and 15%, or with signs −14%, −27% and −9% (mark 15%). That misses.", "Undoped oxides' lattice constants at room temperature, in r²SCAN+rVV10, PBEsol and the LDA: 12 values are off by a mean 0.2%, 0.3% and 1.2%, or with signs −0.2%, −0.3% and −1.2% (mark 0.5%). That passes.", "Undoped oxides' optical permittivity, which for the first method is PBEsol's on its structure, in r²SCAN+rVV10, PBEsol and the LDA: 7 values are off by a mean 15%, 16% and 15%, or with signs 15%, 16% and 15% (mark 10%). That misses.", "Undoped oxides' gaps, mostly optical ones, in HSE06, the dielectric-dependent hybrid, r²SCAN+rVV10, PBEsol and the LDA: 18 values are off by a mean 8%, 6%, 29%, 42% and 40%, or with signs −2.6%, 3.0%, −29%, −42% and −40% (mark 10%); 11 changes are off by 38%, 20%, 38%, 48% and 43% of their mean size (mark 50%); the sign is right in 10, 11, 10, 9 and 10 of 11 (mark 80%). That passes.", "A ferroelectric cell's permittivity is that of one frozen domain. So a dopant or strain that makes it more polar can lower it here, and yet raise it at room temperature, by bringing the Curie point nearer. No such permittivity has a check against measurements.", "A finer k-mesh moved a soft mode's force constant by up to 0.1 eV/Å² in rutile, anatase and SrTiO₃, which is about 3% of a permittivity of 100, and 30% of one of 1,000. Equivalent axes can differ by as much. Four cases were repeated whole on finer meshes, which moved their gaps by under 1%.", "In the first 63 repeats in Quantum ESPRESSO, with other potentials, PBEsol's 1/ε differed by a median 3%. Soft crystals differed more: KTaO₃'s permittivity was about 330 here and 2,500 there, and BaO's 109 and 75.", "A doped cell is one arrangement, and not an average over them. So the arrangement, and the cell's shape, can decide the sign of a change, and of a trend with the share.", "The learned potential slightly favours polar forms. Of the first 135 cells that were searched again from another seed, two ended lower, by 1 and 4 meV per formula unit. "], "static_permittivity_along_a_b_c": {"r²SCAN+rVV10": [38.5, 55.5, 23.2], "PBEsol": [41.9, 61.8, 24.4], "LDA": [34.4, 44.4, 22.6]}, "mean_static_permittivity": {"r²SCAN+rVV10": 39.1, "PBEsol": 42.7, "LDA": 33.8}, "optical_permittivity_along_a_b_c": {"PBEsol on the r²SCAN+rVV10 structure": [5.91, 6.19, 5.78], "PBEsol": [5.9, 6.18, 5.78], "LDA": [5.94, 6.23, 5.81]}, "along b (the most polarisable axis in PBEsol)": {"static_permittivity's_numerical_range": {"r²SCAN+rVV10": [54.0, 57.2], "PBEsol": [59.7, 64.3], "LDA": [43.6, 45.2]}, "permittivity_between_fields_of_±1_MV_per_cm": {"r²SCAN+rVV10": 54.5, "PBEsol": 59.9, "LDA": 44.4}, "polarisation_gained_in_each_field_uC_per_cm2": {"r²SCAN+rVV10": [4.74, 4.74], "PBEsol": [5.22, 5.22], "LDA": [3.85, 3.85]}, "energy_stored_in_each_field_J_per_cm3": {"r²SCAN+rVV10": [2.34, 2.34], "PBEsol": [2.56, 2.56], "LDA": [1.92, 1.92]}}, "soft_mode_along_a_b_c_per_cm": {"r²SCAN+rVV10": [162, 89, 315], "PBEsol": [257, 85, 305], "LDA": [276, 134, 329]}, "its_share_of_the_ions'_permittivity": {"r²SCAN+rVV10": [0.12, 0.1, 0.13], "PBEsol": [0.19, 0.19, 0.16], "LDA": [0.31, 0.22, 0.36]}, "the_cell's_lowest_and_highest_optical_vibration_per_cm": {"PBEsol": [61, 904]}, "gap_eV": {"r²SCAN+rVV10": 3.03, "PBEsol": 2.64, "LDA": 2.66, "HSE06": 4.19, "dielectric-dependent hybrid": 4.16}, "dielectric-dependent_hybrid's_share_of_exact_exchange": 0.168, "space_group": {"r²SCAN+rVV10": "Cm, whose arrangement is itself polar", "PBEsol": "Cm, whose arrangement is itself polar", "LDA": "Cm, whose arrangement is itself polar"}, "a_b_c_A": {"r²SCAN+rVV10": [3.764, 3.775, 9.912], "PBEsol": [3.766, 3.771, 9.916], "LDA": [3.733, 3.735, 9.833]}, "angles_deg": {"r²SCAN+rVV10": [90.0, 90.3, 90.0], "PBEsol": [90.0, 90.3, 90.0], "LDA": [90.0, 90.3, 90.0]}, "volume_per_formula_unit_A3": {"r²SCAN+rVV10": 35.21, "PBEsol": 35.2, "LDA": 34.28}, "mean_polar_shift_of_Ti_along_a_b_c_A": {"r²SCAN+rVV10": [-0.011, 0.0, 0.009], "PBEsol": [-0.011, 0.0, 0.009], "LDA": [-0.011, 0.0, 0.009]}, "polarisation_of_the_ions'_shifts_by_formal_charges_uC_per_cm2": {"r²SCAN+rVV10": 1.8, "PBEsol": 1.8, "LDA": 2.0}, "what_explains_them_in_r²SCAN+rVV10": {"by_element": {"Ti": {"mean_bond_A": 1.929, "shortest_bond_A": 1.792, "coordination": 5.6, "largest_shift_A": 0.25, "mean_PBEsol_born_charge_along_a_b_c_e": [5.84, 6.16, 5.54]}, "Ca": {"mean_bond_A": 2.252, "shortest_bond_A": 2.141, "coordination": 5.5, "largest_shift_A": 0.08, "mean_PBEsol_born_charge_along_a_b_c_e": [2.2, 2.91, 2.58]}, "O": {"largest_shift_A": 0.67, "mean_PBEsol_born_charge_along_a_b_c_e": [-2.89, -3.07, -2.76]}}, "framework's_bonds": {"ideal": 69, "lost": 0, "new": 0}, "cations_on_the_sites_beside_each_anion_vacancy": ["Ti Ti Ti"], "valence_edge": {"over_the_mean_potential_at_the_oxygen_cores_eV": 122.19, "elements'_shares": {"O": 0.97}}, "conduction_edge": {"over_the_mean_potential_at_the_oxygen_cores_eV": 125.23, "elements'_shares": {"Ti": 0.93, "O": 0.07}}}, "changes": {"from": "anatase TiO₂, stress-free", "1000 over the mean static permittivity": {"r²SCAN+rVV10": 4.6, "PBEsol": 4.1, "LDA": 7.2, "methods_agree_on_the_sign": "yes"}, "the permittivity between fields of ±1 MV/cm along the most polarisable axis": {"r²SCAN+rVV10": -2.8, "PBEsol": -2.7, "LDA": -8.7, "methods_agree_on_the_sign": "yes"}, "the gap, in eV": {"r²SCAN+rVV10": 0.48, "PBEsol": 0.5, "LDA": 0.55, "HSE06": 0.5, "dielectric-dependent hybrid": 0.66, "methods_agree_on_the_sign": "yes"}}, "r²SCAN+rVV10_structure": {"cell_A": [[7.529, 0.0, -0.02], [1.87, 5.662, 4.951], [1.87, -5.662, 4.951]], "fractional_positions": {"Ti": "0.0023 0.3275 0.6695; 0.9936 0.0177 0.0177; 0.0023 0.6695 0.3275; 0.4938 0.3353 0.6728; 0.3726 0.0880 0.4196; 0.4938 0.6728 0.3353; 0.3726 0.4196 0.0880; 0.3943 0.7354 0.7354; 0.8694 0.0873 0.4269; 0.8694 0.4269 0.0873; 0.8679 0.7283 0.7283", "Ca": "0.5110 0.9952 0.9952", "O": "0.0984 0.1326 0.4643; 0.0984 0.4643 0.1326; 0.3532 0.5494 0.8653; 0.2708 0.2778 0.6379; 0.4961 0.2434 0.8863; 0.5992 0.1186 0.4830; 0.3846 0.2331 0.2331; 0.3532 0.8653 0.5494; 0.2708 0.6379 0.2778; 0.2459 0.9241 0.9241; 0.4817 0.5369 0.5369; 0.5992 0.4830 0.1186; 0.4961 0.8863 0.2434; 0.9146 0.5375 0.8671; 0.7728 0.2951 0.6202; 0.9634 0.2213 0.8882; 0.8840 0.2142 0.2142; 0.9146 0.8671 0.5375; 0.7728 0.6202 0.2951; 0.8549 0.9071 0.9071; 0.9974 0.5364 0.5364; 0.6169 0.7646 0.7646; 0.9634 0.8882 0.2213"}}, "run_times": ["a search with the learned potential PET-MAD (35 atoms): 231 s on 16 vCPUs (AMD EPYC).", "a search with the learned potential PET-MAD (35 atoms): 335 s on 32 vCPUs (AMD EPYC).", "PBEsol relaxation in VASP, 2 runs (35 atoms): 705 to 1,624 s each on 32 vCPUs (AMD EPYC, Intel Xeon).", "PBEsol forces on displaced atoms in VASP, 10 runs (35 atoms): 1,097 to 3,480 s each on 32 vCPUs (AMD EPYC, Intel Xeon).", "r²SCAN+rVV10 relaxation in VASP (35 atoms): 1,304 s on 32 vCPUs (AMD EPYC).", "PBEsol permittivity and Born charges by perturbation theory in VASP, 2 runs (35 atoms): 2,254 to 2,745 s each on 32 vCPUs (AMD EPYC).", "r²SCAN+rVV10 forces on displaced atoms in VASP, 7 runs (35 atoms): 1,208 to 2,110 s each on 32 vCPUs (AMD EPYC, Intel Xeon).", "r²SCAN+rVV10 relaxation under constant forces in VASP (35 atoms): 2,290 s on 32 vCPUs (AMD EPYC).", "r²SCAN+rVV10 levels on a fine mesh in VASP (35 atoms): 691 s on 32 vCPUs (AMD EPYC).", "PBEsol relaxation under constant forces in VASP (35 atoms): 606 s on 32 vCPUs (AMD EPYC).", "PBEsol levels on a fine mesh in VASP, 2 runs (35 atoms): 336 to 447 s each on 32 vCPUs (AMD EPYC).", "LDA relaxation in VASP (35 atoms): 646 s on 32 vCPUs (AMD EPYC).", "LDA forces on displaced atoms in VASP, 4 runs (35 atoms): 418 to 1,611 s each on 32 vCPUs (AMD EPYC, Intel Xeon).", "LDA permittivity and Born charges by perturbation theory in VASP (35 atoms): 1,896 s on 32 vCPUs (AMD EPYC).", "LDA relaxation under constant forces in VASP (35 atoms): 629 s on 32 vCPUs (AMD EPYC).", "LDA levels on a fine mesh in VASP (35 atoms): 486 s on 32 vCPUs (AMD EPYC).", "HSE06 single point in VASP (35 atoms): 693 s on 32 vCPUs (AMD EPYC).", "dielectric-dependent hybrid single point in VASP (35 atoms): 523 s on 32 vCPUs (AMD EPYC)."]}